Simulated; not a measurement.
{"formula": "La3Pd4Zn4", "space_group": "Immm", "property": "vacancy", "of": {"defect": "Zn vacancy", "charge": 0}, "method": {"name": "r²SCAN supercell, relaxed in a fixed cell", "program": "dft", "known_error": "In 25 pure metals the vacancy's energy was 0.3 eV from the measured one on average and up to 1.1 eV off; no alloy or metallic compound was checked, and of magnetic compounds only two oxides, whose O vacancies were 0.3 and 0.9 eV too high."}, "notes": ["It is in a supercell of 55 atoms that repeats every 10.3 Å.", "In the compound the chemical potential of Zn is at most its element's, and wherever it is lower, the vacancy costs less by as much."], "values": {"formation_energy_with_its_atom_put_in_its_element_eV": 1.19, "the_same_with_no_atom_moved_eV": 1.35, "element_as": "hcp Zn (space group P6_3/mmc)", "change_of_net_moment_muB": 0.0}, "structure": {"cell": {"a": 4.198, "b": 7.426, "c": 14.443}, "sites": [["La", "2a", 0, 0, 0], ["La", "4j", 0.5, 0, 0.3697], ["Pd", "4h", 0, 0.1981, 0.5], ["Pd", "4i", 0, 0, 0.2162], ["Zn", "8l", 0, 0.3103, 0.3272]], "relaxed_in": "r²SCAN", "starting_structure": "a calculated one from the Materials Project"}, "ground_state": {"method": "r²SCAN", "program": "dft", "energy_above_hull_meV_per_atom": 0, "magnetic_order": "none"}, "notes_on_the_results": {"notes": ["Relaxing moves the nearest atoms: 4 Pd by between 0.13 Å inwards and 0.16 Å outwards; 1 Zn by 0.08 Å inwards.", "A learned potential (PET-OMat) gave DFT its first guess. It also pushed the atoms around this vacancy to look for other minima, and the lowest that it reached in that way led DFT to a higher form. Also relaxed: the same site from a pushed guess, 0.07 eV higher (its largest move is Pd's 1.78 Å and its shortest new contact is Pd–Pd at 2.97 Å)."]}, "run_times": {"this_property": ["The learned potential PET-OMat, relaxations of a supercell with a vacancy (54 atoms, 1 defect position): 27 s on 16 vCPUs (Intel Xeon).", "r²SCAN relaxation in a fixed cell, 3 runs (18 k-points): from 46 s (55 atoms, 4 steps) to 2.1 min (54 atoms, 5 steps) on 16 vCPUs, summing to 5.0 min.", "r²SCAN single point, 6 runs (54 atoms): from 83 s (18 k-points, spin-polarised) to 6.0 min (147 k-points) on 16 vCPUs, summing to 18 min.", "r²SCAN single point, 2 runs (11 atoms): 10 s (90 k-points) and 2.6 min (735 k-points) on 4 vCPUs (AMD EPYC 9R45).", "r²SCAN single point (54 atoms, 18 k-points): 4 s on one H100 GPU.", "Together these used 6.5 vCPU-hours and 4 s of an H100.", "Its runs, timed or not, include those on the perfect crystal, but not any shared ones behind its element's energy."]}}